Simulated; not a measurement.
{"material": "bilayer Mg₃Si₄O₁₀(OH)₂", "family": "bilayers of layered halides, oxides and other crystals", "design": {"layer": "Mg3Si4O10(OH)2"}, "joint": "bilayer Mg₃Si₄O₁₀(OH)₂", "method": "Two layers in vacuum, at 0 K, with their atoms and lattice relaxed in r²SCAN+rVV10 (PAW, 500 eV, and 700 eV for the lattice). They are also pressed up to 1.2 Å closer and relaxed again, and the lower minimum is kept. Stiffnesses are those between the layers' centres of mass, with each plane of atoms free to move as a whole, and that for shear is the mean of two directions. The parted layers keep the joint's lattice. Where a crystal has two unlike gaps that alternate, only one is calculated. Band gaps are found on a k-mesh, where any spin–orbit shift is r²SCAN's, and any shift to HSE06 is interpolated from a mesh that may be coarser. Energies and forces have no spin–orbit coupling or dipole correction. No other stacking, magnetic order or charge-density wave is sought.", "check_against_measurements": {"summary": "The gap was compared with those of 43 bulk crystals (Crystallography Open Database), 36 of them with halogens outermost. On the 40 that gave a value it was 0.02 Å too wide on average, and 0.11 Å off in a change between two of them, against 1.0 Å for predicting none. Only three had gaps under 2 Å, which came out about 0.16 Å too narrow, and without them the error is 0.09 Å against 0.46. All but one had at most 8 atoms in a layer's cell, as only half of the list does. The comparison leaves out hydroxides, which are unchecked, and five layers with pnictogens outermost that had been compared earlier, one of which was 1.1 Å wider than its bulk crystal. The stiffnesses were compared with 13 crystals' each, nearly all from a bulk crystal's elastic constants or vibrations, which needn't be a bilayer's. A change in the shear stiffness was off by a factor of 2.3, against 2.7 for predicting none, and one in the normal stiffness by a factor of 2.6, which is no better than predicting none. Without that same pnictogen the factors are 1.5 and 1.9. The work of separation is unchecked.", "properties": {"gap between the layers": {"bar": "met", "least_change_taken_as_resolved": "0.35 Å"}}, "failed": {"normal stiffness": "an error in a change of 0.96 in the logarithm, against a bar of 0.25 and 0.88 for predicting no change"}}, "start": "The layers began as they lie in a measured crystal, of space group 2 (the Crystallography Open Database's entry 9008297; Zeitschrift für Kristallographie 156, 177, 1981). Their gap began at 2.82 Å. Once relaxed, they were pressed 1.2 Å closer and relaxed again, which led to the same energy, within 0.002 J/m².", "spins": "The calculation has no spin polarisation.", "k_mesh": [12, 12], "values": {"normal_stiffness_GPa_per_nm": 76.6, "breathing_mode_per_cm": 40.7, "breathing_mode_share_of_rigid_motion": 1.0, "shear_stiffness_GPa_per_nm": 21.9, "shear_modes_per_cm": [8.7, 29.4], "gap_between_outermost_nuclei_angstrom": 2.668, "nearest_atoms": "O–O", "nearest_distance_angstrom": 2.98, "work_of_separation_J_per_m2": 0.248, "rigid_pull_angstrom_and_J_per_m2": [[-0.3595, 0.0897], [-0.1795, 0.0173], [0.0005, 0.0], [0.1805, 0.0106], [0.3605, 0.0336], [0.5405, 0.0601], [0.7205, 0.086], [0.9005, 0.1092], [1.0805, 0.1292]], "one_layer_as_it_lies_in_the_joint": {"method": "HSE06 without spin–orbit coupling", "band_gap_eV": 7.39}, "bilayer": {"method": "HSE06 without spin–orbit coupling", "band_gap_eV": 7.3}}, "structure_before_relaxing": {"lattice_angstrom": [[5.29, 0.0, 0.0], [-2.6525, 4.5868, 0.0], [0.0, 0.0, 30.24]], "symbols": ["Mg", "Si", "O", "Mg", "Si", "O", "O", "O", "Si", "Mg", "O", "Si", "O", "O", "O", "O", "H", "O", "O", "O", "H", "Mg", "Si", "O", "Mg", "Si", "O", "O", "O", "Si", "Mg", "O", "Si", "O", "O", "O", "O", "H", "O", "O", "O", "H"], "positions_angstrom": [[0.0, 0.0, 10.444], [-1.765, 3.058, 13.167], [1.759, 3.06, 9.391], [-0.004, 3.058, 10.443], [4.403, 1.529, 7.722], [0.879, 1.527, 11.497], [-0.887, 4.585, 9.345], [4.402, 1.528, 9.345], [-0.89, 4.586, 7.724], [2.642, 1.529, 10.445], [-1.765, 3.058, 11.544], [3.527, 0.001, 13.165], [3.525, 0.002, 11.544], [3.43, 1.531, 13.702], [2.247, 3.905, 13.7], [-0.398, 3.742, 13.712], [1.771, 3.052, 8.546], [0.391, 0.682, 7.189], [-0.792, 3.056, 7.186], [3.036, 0.845, 7.177], [0.866, 1.534, 12.343], [1.21, 4.508, 19.796], [2.097, 2.979, 22.518], [0.331, 2.981, 18.743], [-1.432, 2.979, 19.795], [2.975, 1.45, 17.073], [-0.549, 1.448, 20.849], [-2.315, 4.506, 18.696], [2.975, 1.45, 18.696], [-2.317, 4.507, 17.075], [1.214, 1.45, 19.797], [2.098, 2.979, 20.895], [-0.553, 4.509, 22.516], [-0.556, 4.51, 20.895], [2.002, 1.452, 23.054], [0.819, 3.826, 23.051], [-1.826, 3.663, 23.063], [0.344, 2.974, 17.897], [4.253, 0.603, 16.54], [3.07, 2.977, 16.538], [1.608, 0.766, 16.528], [-0.562, 1.455, 21.694]], "layer": [0, 0, 0, 0, 0, 0, 0, 0, 0, 0, 0, 0, 0, 0, 0, 0, 0, 0, 0, 0, 0, 1, 1, 1, 1, 1, 1, 1, 1, 1, 1, 1, 1, 1, 1, 1, 1, 1, 1, 1, 1, 1]}, "structure": {"lattice_angstrom": [[5.2804, 0.0009, 0.0], [-2.6469, 4.5757, 0.0], [0.0, 0.0, 30.24]], "symbols": ["Mg", "Si", "O", "Mg", "Si", "O", "O", "O", "Si", "Mg", "O", "Si", "O", "O", "O", "O", "H", "O", "O", "O", "H", "Mg", "Si", "O", "Mg", "Si", "O", "O", "O", "Si", "Mg", "O", "Si", "O", "O", "O", "O", "H", "O", "O", "O", "H"], "positions_angstrom": [[0.101, 0.037, 10.521], [-1.662, 3.09, 13.234], [1.858, 3.088, 9.466], [0.096, 3.087, 10.518], [4.498, 1.562, 7.805], [0.979, 1.563, 11.572], [-0.786, 4.611, 9.427], [4.498, 1.562, 9.427], [-0.787, 4.611, 7.805], [2.739, 1.562, 10.52], [-1.659, 3.089, 11.612], [3.62, 0.039, 13.233], [3.618, 0.037, 11.612], [3.454, 1.565, 13.77], [2.378, 3.996, 13.768], [-0.264, 3.713, 13.786], [1.861, 3.092, 8.506], [0.5, 0.73, 7.257], [-0.707, 3.086, 7.256], [3.14, 0.866, 7.254], [0.978, 1.559, 12.533], [1.107, 4.46, 19.719], [1.99, 2.937, 22.434], [0.23, 2.934, 18.667], [-1.531, 2.935, 19.719], [2.87, 1.408, 17.006], [-0.649, 1.41, 20.773], [-2.41, 4.461, 18.628], [2.868, 1.408, 18.628], [-2.411, 4.459, 17.006], [1.112, 1.41, 19.721], [1.991, 2.937, 20.812], [-0.652, 4.462, 22.435], [-0.653, 4.462, 20.812], [1.915, 1.412, 22.984], [0.708, 3.767, 22.983], [-1.932, 3.632, 22.986], [0.231, 2.939, 17.707], [4.111, 0.503, 16.472], [3.035, 2.934, 16.47], [1.472, 0.784, 16.454], [-0.652, 1.406, 21.734]], "layer": [0, 0, 0, 0, 0, 0, 0, 0, 0, 0, 0, 0, 0, 0, 0, 0, 0, 0, 0, 0, 0, 1, 1, 1, 1, 1, 1, 1, 1, 1, 1, 1, 1, 1, 1, 1, 1, 1, 1, 1, 1, 1]}, "run_times": ["r²SCAN+rVV10 relaxation of the lattice in the DFT code, 2 runs (42 atoms): 963 to 1,545 s each on 16 vCPUs (AMD EPYC).", "r²SCAN+rVV10 relaxation, 3 runs (21 to 42 atoms): 45 to 276 s each on 16 vCPUs (AMD EPYC).", "r²SCAN+rVV10 single points, 31 runs (42 atoms): 76 to 658 s each on 16 vCPUs (AMD EPYC, Intel Xeon).", "r²SCAN+rVV10 band edges, 4 runs (21 to 42 atoms): 21 to 52 s each on 16 vCPUs (AMD EPYC, Intel Xeon).", "HSE06 band edges (21 atoms): 908 s on 16 vCPUs (Intel Xeon).", "HSE06 band edges (42 atoms): 229 s on 60 vCPUs (AMD EPYC)."]}